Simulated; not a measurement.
{"formula": "ScCr2Te4", "space_group": "C2/m", "property": "band gap", "method": {"name": "HSE06, without phonons or spin–orbit coupling", "program": "dft", "known_error": "In our tests HSE06 and r²SCAN disagreed on which magnets are half-metals, as on Co₂MnSi and Co₂FeSi, and we have no test of one spin's gap against measurement."}, "notes": ["HSE06 exaggerates a metal's splitting of the spins, and can make a half-metal of one that really has no such gap, or no moments.", "The calculation keeps the crystal's symmetry, so it could miss a gap that needs orbitals or charges to order, or atoms to pair.", "The remaining notes are on the crystal's structure and ground state.", "r²SCAN+rVV10 can give a metal moments that are too large, or that the real one lacks, and can choose the wrong order.", "r²SCAN puts the magnetic metals Cr, Fe and Co too low in energy beside many of their compounds, so this crystal's energy above the hull may be too high."], "values": {"band_gap_eV": 0.0, "gap_of_one_spin_eV": 0.9}, "structure": {"cell": {"a": 14.729, "b": 4.002, "c": 7.076, "beta": 118.27}, "sites": [["Sc", "2a", 0, 0, 0], ["Cr", "4i", 0.2568, 0, 0.275], ["Te", "4i", 0.1276, 0, 0.4601], ["Te", "4i", 0.3644, 0, 0.0311]], "relaxed_in": "r²SCAN+rVV10", "starting_structure": "a calculated one from the Alexandria database"}, "ground_state": {"method": "r²SCAN+rVV10", "program": "dft", "energy_above_hull_meV_per_atom": 31, "band_gap_eV": 0.0, "band_gap_with_spin_orbit_eV": 0.0, "magnetic_order": "ferromagnetic"}, "notes_on_the_results": {"notes": ["It is a half-metal in HSE06: the minority spin has a gap of 0.90 eV, with the Fermi level about 0.5 eV above the gap's lower edge.", "In r²SCAN+rVV10 it is a half-metal too."]}, "run_times": {"this_property": ["HSE06 single point with band energies, 2 runs (7 atoms, 108 k-points, bands at 11 k-points, spin-polarised): 64 to 68 s each on 16 vCPUs (AMD EPYC).", "PBEsol+U single point, 6 runs (7 atoms, 16 k-points, spin-polarised): 7 to 10 s each on 4 vCPUs (AMD EPYC), summing to 50 s.", "PBEsol+U search for the lowest filling of the orbitals (7 atoms, 16 k-points, spin-polarised, light settings): 5 s on 4 vCPUs (AMD EPYC).", "Together these used 39 vCPU-minutes."]}}